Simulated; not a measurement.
{"formula": "KCu3O(SO4)2Cl", "space_group": "Pnma", "property": "magnetic ground state among collinear orders", "method": {"name": "r²SCAN", "program": "dft", "known_error": "On insulators without a U in our tests, it told rightly whether a magnet has a net moment or is an antiferromagnet in 124 of 135, missed measured ordered moments by 0.4 μB on average, and gave an order to 9 of 22 that really have none. Its competing phases and elements may have used any of our builds. Put on one zero, their energies agreed within 0.13 meV per atom in nine of ten, but about one magnetic run in fifty ended in another state."}, "notes": ["The moments are spins alone, and a site's is that within a sphere whose radius is about 0.4 of its atom's shortest bond.", "A label such as Cu1 counts that element's sites, in the structure's order.", "A measured crystal that otherwise matches it is reported with a distortion to a lower symmetry, which the calculated one lacks."], "caution": "Some of these results are doubtful; see the notes after them.", "structure": {"cell": {"a": 9.725, "b": 7.096, "c": 12.855}, "sites": [["K", "4c", 0.1391, 0.25, 0.4257], ["Cu", "4a", 0, 0, 0], ["Cu", "4c", 0.1524, 0.25, 0.8524], ["Cu", "4c", 0.2215, 0.25, 0.0933], ["S", "4c", 0.3336, 0.25, 0.6455], ["S", "4c", 0.4303, 0.25, 0.2895], ["Cl", "4c", 0.3606, 0.25, 0.942], ["O", "4c", 0.0775, 0.25, 0.9908], ["O", "4c", 0.0839, 0.25, 0.2138], ["O", "4c", 0.2078, 0.25, 0.7078], ["O", "4c", 0.3877, 0.25, 0.1777], ["O", "4c", 0.4578, 0.25, 0.7094], ["O", "8d", 0.1229, 0.5818, 0.8435], ["O", "8d", 0.1714, 0.5805, 0.0756]], "relaxed_in": "r²SCAN", "starting_structure": "a measured one from the Crystallography Open Database"}, "values": {"magnetic_order": "antiferromagnetic", "kind_of_order_is_decided_in_this_method": true, "net_moment_μB_per_formula_unit": 0.0, "site_moments_μB": {"Cu1": [0.63, -0.63], "Cu2": [0.66, -0.66], "Cu3": [0.65, -0.65], "Cl": [0.14, -0.14], "O5": [0.04, -0.04], "O2": [0.03, -0.03], "O1": [0.25, -0.25], "O7": [0.04, -0.04]}, "list_of_orders": [{"order": "the ground state's order (spins opposed in half of the Cu1–Cu2 pairs at 2.99 Å, none of the Cu2–Cu3 pairs at 3.17 Å, all of the Cu1–Cu1 pairs at 3.54 Å, none of the Cu2–Cu3 pairs at 5.02 Å and all at 5.13 Å)", "energy_meV_per_magnetic_atom": -20}, {"order": "spins opposed in half of the Cu1–Cu2 pairs at 2.99 Å, none of the Cu2–Cu3 pairs at 3.17 Å, all of the Cu1–Cu1 pairs at 3.54 Å, all of the Cu2–Cu3 pairs at 5.02 Å and none at 5.13 Å", "energy_meV_per_magnetic_atom": -20}, {"order": "spins opposed in half of the Cu1–Cu2 pairs at 2.99 Å, none of the Cu2–Cu3 pairs at 3.17 Å, all of the Cu1–Cu1 pairs at 3.54 Å, half of the Cu2–Cu3 pairs at 5.02 Å and half at 5.13 Å", "energy_meV_per_magnetic_atom": -18.4}, {"order": "spins opposed in all of the Cu1–Cu2 pairs at 2.99 Å, half of the Cu2–Cu3 pairs at 3.17 Å, none of the Cu1–Cu1 pairs at 3.54 Å, half of the Cu2–Cu3 pairs at 5.02 Å and half at 5.13 Å", "energy_meV_per_magnetic_atom": -2.8}, {"order": "parallel spins", "energy_meV_per_magnetic_atom": 0}]}, "ground_state": {"method": "r²SCAN", "program": "dft", "energy_above_hull_meV_per_atom": 0}, "notes_on_the_results": {"notes": ["By their coarse meshes of k-points, the list's energies can be several meV off.", "The crystal's relaxation began in space group Pna2_1 with 64 atoms in the primitive cell, and ended within 0.03 Å of the higher symmetry of space group Pnma.", "Spins are opposed in half of the Cu1–Cu2 pairs at 2.99 Å and in half of the Cu1–Cu3 pairs at 3.04 Å.", "This is the lowest state found from 44 collinear starts. The list's distances and energies, per Cu, are from rougher runs with fewer k-points, on the structure relaxed from parallel spins. With the two compared states relaxed and with the full k-points, this state lies 22 meV per Cu below parallel spins. The list leaves out further states, from −17.4 up.", "In its magnetic order, a distortion shifts atoms by up to 0.03 Å, which is averaged out in the structure that is given.", "Without a U, the gap in r²SCAN of a compound with moments on an open d shell can be several times too narrow."]}}